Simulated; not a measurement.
{"material": "amorphous Hf₀.₅Mg₀.₅O₁.₂₉N₀.₁₄ on 3C-SiC", "family": "amorphous insulators on silicon, germanium and other cubic channels", "design": {"channel": "3C-SiC", "host": "Mg", "guest": "Hf", "share": 0.5, "nitrogen": 0.1}, "what": "one periodic stack of amorphous Hf₀.₅Mg₀.₅O₁.₂₉N₀.₁₄ and 3C-SiC(001), with two interfaces", "formula": "Hf19Mg19C60N8O65Si70", "method": "A stack is periodic, with two abrupt interfaces on 3C-SiC(001), and has no native oxide, interlayer, hydrogen or fixed charge. Both of the channel's faces end in Si. The insulator has just enough extra anions to take the electrons of the faces' cut bonds. The insulator was melted and quenched between the faces by the learned potential PET-MAD, with every mass set to 25 u, under restraints that keep the channel whole, its back bonds free of anions, the anions apart and the film unpolarised. Then r²SCAN relaxed it for up to about eight steps at one k-point, with the channel's inner planes held, and lined up the two sides by the potentials at their atoms. The insulator's edges are medians over 6 cells of the glass alone, which PET-MAD quenched and r²SCAN relaxed. They are from PBE0 with 1/ε∞ of exact exchange, in one snapshot of PET-MAD's zero-point and 300 K vibrations. The channel's edges are HSE06's at r²SCAN's lattice, with the valence edge raised as spin–orbit coupling raises r²SCAN's. The code is our DFT code, but for the channel's lattice and spin–orbit shift and the glass's ε∞, which are VASP's.", "check_against_measurements": {"summary": "This method failed its check, against internal photoemission from one group on 12 channels and photoemission from seven groups on silicon. Between channels, a change in the insulator's conduction edge over the channel's valence edge was 0.68 eV off (root mean square), where 0.5 was allowed and predicting no change gives 0.70. A change of insulator was 0.69 eV off for electrons, against 0.64, and 0.87 for holes, against 0.92. Without silica, both were about twice as far off as predicting no change. Against internal photoemission, the conduction edges of insulators other than silica lay 0.5 eV too low on silicon, on average, and 0.5 eV too high on germanium. Barriers for holes were 0.7 eV too high on average, and Al₂O₃'s and HfO₂'s on silicon 0.9 to 2.3 eV too high. Nine of the alloy channels weren't compared, SiGe among them. The channel's gap, which the barrier for electrons subtracts, is unchecked, as are the density, the permittivity and the bonds.", "properties": {}}, "caveats": ["The potential feels no long-range field, and it sets where the ions near the interface end up, and so the interface's dipole. Melting eight pairs again in r²SCAN moved their mean barriers by up to 0.7 eV, and the standard errors leave that out.", "A stack has a gap if r²SCAN gives it over 0.3 eV at its one k-point. The others are averaged in, and the mean is unsound if they are the majority.", "By our own rule, a cell is partly crystallised if its cations' strongest Bragg peak is over half a perfect crystal's. Glassy ones have 0.15 to 0.4 of it, and some lie between.", "The hybrid's gaps of these glasses can miss those of real films by about 2 eV either way. Silica's is 9.9 eV against a measured 8.9 (Afanas'ev and Stesmans, 2000)."], "this_stack": {"electron_barrier_ev": 2.642, "hole_barrier_ev": 0.427, "r2scan_gap_at_one_k_point_ev": 1.798}, "mean_of_all_stacks": {"electron_barrier_ev": 2.402, "hole_barrier_ev": 0.667, "percent_with_a_gap": 100.0}, "partly_crystallised": false, "strongest_bragg_peak_of_the_cations": 0.485, "mean_atom_of_the_channel_faces": {"bonds_to_insulator_anions": 2.05, "bonds_to_insulator_cations": 0.05, "bonds_along_the_face": 0.0, "share_with_under_four_bonds": 0.0}, "largest_force_left_ev_angstrom": 0.07, "quench_ps": 13.8, "structure_from_learned_potential": {"lattice_angstrom": [[8.708, 4.354, 0.0], [-4.354, 8.708, 0.0], [0.0, 0.0, 29.409]], "sites_fractional": [["Si", 0.9717, 0.9911, 0.4433], ["Si", 0.3259, 0.1152, 0.4475], ["Si", 0.1749, 0.395, 0.4457], ["Si", 0.5309, 0.5049, 0.446], ["Si", 0.3951, 0.8127, 0.4579], ["Si", 0.6908, 0.8949, 0.4368], ["Si", 0.6139, 0.2052, 0.4389], ["Si", 0.892, 0.2967, 0.4405], ["Si", 0.812, 0.6061, 0.4388], ["Si", 0.0904, 0.6953, 0.4402], ["C", 0.251, 0.2534, 0.4094], ["C", 0.3495, 0.9526, 0.4126], ["C", 0.4468, 0.651, 0.4141], ["C", 0.5572, 0.3563, 0.4059], ["C", 0.6502, 0.0508, 0.4041], ["C", 0.7521, 0.7492, 0.4029], ["C", 0.8507, 0.4497, 0.4053], ["C", 0.9465, 0.1459, 0.4066], ["C", 0.0447, 0.8508, 0.4071], ["C", 0.1427, 0.545, 0.4065], ["Si", 0.1024, 0.1981, 0.3706], ["Si", 0.2013, 0.9024, 0.3719], ["Si", 0.3007, 0.5988, 0.3725], ["Si", 0.4002, 0.304, 0.3705], ["Si", 0.4956, 0.9991, 0.3701], ["Si", 0.5944, 0.6986, 0.3704], ["Si", 0.7016, 0.402, 0.368], ["Si", 0.7997, 0.0993, 0.3678], ["Si", 0.9004, 0.8005, 0.3676], ["Si", 0.9997, 0.4985, 0.3681], ["C", 0.15, 0.05, 0.3331], ["C", 0.45, 0.15, 0.3331], ["C", 0.35, 0.45, 0.3331], ["C", 0.65, 0.55, 0.3331], ["C", 0.55, 0.85, 0.3331], ["C", 0.85, 0.95, 0.3331], ["C", 0.75, 0.25, 0.3331], ["C", 0.05, 0.35, 0.3331], ["C", 0.95, 0.65, 0.3331], ["C", 0.25, 0.75, 0.3331], ["Si", 0.0, 0.0, 0.2961], ["Si", 0.3, 0.1, 0.2961], ["Si", 0.2, 0.4, 0.2961], ["Si", 0.5, 0.5, 0.2961], ["Si", 0.4, 0.8, 0.2961], ["Si", 0.7, 0.9, 0.2961], ["Si", 0.6, 0.2, 0.2961], ["Si", 0.9, 0.3, 0.2961], ["Si", 0.8, 0.6, 0.2961], ["Si", 0.1, 0.7, 0.2961], ["C", 0.25, 0.25, 0.2591], ["C", 0.35, 0.95, 0.2591], ["C", 0.45, 0.65, 0.2591], ["C", 0.55, 0.35, 0.2591], ["C", 0.65, 0.05, 0.2591], ["C", 0.75, 0.75, 0.2591], ["C", 0.85, 0.45, 0.2591], ["C", 0.95, 0.15, 0.2591], ["C", 0.05, 0.85, 0.2591], ["C", 0.15, 0.55, 0.2591], ["Si", 0.1, 0.2, 0.2221], ["Si", 0.2, 0.9, 0.2221], ["Si", 0.3, 0.6, 0.2221], ["Si", 0.4, 0.3, 0.2221], ["Si", 0.5, 1.0, 0.2221], ["Si", 0.6, 0.7, 0.2221], ["Si", 0.7, 0.4, 0.2221], ["Si", 0.8, 0.1, 0.2221], ["Si", 0.9, 0.8, 0.2221], ["Si", 1.0, 0.5, 0.2221], ["C", 0.15, 0.05, 0.1851], ["C", 0.45, 0.15, 0.1851], ["C", 0.35, 0.45, 0.1851], ["C", 0.65, 0.55, 0.1851], ["C", 0.55, 0.85, 0.1851], ["C", 0.85, 0.95, 0.1851], ["C", 0.75, 0.25, 0.1851], ["C", 0.05, 0.35, 0.1851], ["C", 0.95, 0.65, 0.1851], ["C", 0.25, 0.75, 0.1851], ["Si", 0.0, 0.0, 0.1481], ["Si", 0.3, 0.1, 0.1481], ["Si", 0.2, 0.4, 0.1481], ["Si", 0.5, 0.5, 0.1481], ["Si", 0.4, 0.8, 0.1481], ["Si", 0.7, 0.9, 0.1481], ["Si", 0.6, 0.2, 0.1481], ["Si", 0.9, 0.3, 0.1481], ["Si", 0.8, 0.6, 0.1481], ["Si", 0.1, 0.7, 0.1481], ["C", 0.25, 0.25, 0.111], ["C", 0.35, 0.95, 0.111], ["C", 0.45, 0.65, 0.111], ["C", 0.55, 0.35, 0.111], ["C", 0.65, 0.05, 0.111], ["C", 0.75, 0.75, 0.111], ["C", 0.85, 0.45, 0.111], ["C", 0.95, 0.15, 0.111], ["C", 0.05, 0.85, 0.111], ["C", 0.15, 0.55, 0.111], ["Si", 0.0997, 0.2, 0.073], ["Si", 0.1998, 0.903, 0.0742], ["Si", 0.2983, 0.6025, 0.0748], ["Si", 0.3985, 0.3025, 0.0743], ["Si", 0.5019, 0.0027, 0.0734], ["Si", 0.6017, 0.6996, 0.075], ["Si", 0.7001, 0.3962, 0.0738], ["Si", 0.7967, 0.0967, 0.0714], ["Si", 0.8994, 0.797, 0.0732], ["Si", 0.0021, 0.4953, 0.0738], ["C", 0.1505, 0.0491, 0.0358], ["C", 0.4489, 0.154, 0.0363], ["C", 0.3465, 0.4556, 0.0375], ["C", 0.6523, 0.549, 0.0384], ["C", 0.5529, 0.8498, 0.0367], ["C", 0.8464, 0.9427, 0.0328], ["C", 0.7461, 0.2465, 0.0328], ["C", 0.0493, 0.349, 0.0343], ["C", 0.9528, 0.643, 0.0365], ["C", 0.2504, 0.7538, 0.0372], ["Si", 0.0007, 0.998, 0.998], ["Si", 0.2968, 0.1123, 0.9994], ["Si", 0.2042, 0.3945, 0.9985], ["Si", 0.495, 0.5193, 0.0038], ["Si", 0.4019, 0.8037, 0.0019], ["Si", 0.7017, 0.8682, 0.9956], ["Si", 0.5836, 0.2236, 0.9965], ["Si", 0.902, 0.2874, 0.9952], ["Si", 0.8077, 0.5753, 0.0006], ["Si", 0.0999, 0.7027, 0.0018], ["Mg", 0.4661, 0.4606, 0.831], ["Hf", 0.1101, 0.8548, 0.8246], ["O", 0.7455, 0.7447, 0.5566], ["O", 0.6067, 0.9528, 0.8562], ["N", 0.4495, 0.6597, 0.9693], ["O", 0.927, 0.0891, 0.7013], ["O", 0.9753, 0.9745, 0.8651], ["O", 0.3724, 0.8649, 0.5122], ["Mg", 0.2836, 0.7892, 0.7231], ["O", 0.5482, 0.8582, 0.6201], ["N", 0.9461, 0.761, 0.7877], ["Hf", 0.7551, 0.9848, 0.7336], ["O", 0.1448, 0.0257, 0.7854], ["Mg", 0.3569, 0.9481, 0.6417], ["N", 0.5778, 0.6116, 0.8001], ["N", 0.8474, 0.4366, 0.9645], ["Hf", 0.4912, 0.7958, 0.8119], ["O", 0.7396, 0.2309, 0.627], ["O", 0.2193, 0.7311, 0.4727], ["O", 0.5565, 0.3463, 0.5703], ["N", 0.2613, 0.2562, 0.9666], ["O", 0.6702, 0.0382, 0.5516], ["Hf", 0.1477, 0.4633, 0.8398], ["Mg", 0.5787, 0.3536, 0.6405], ["O", 0.5989, 0.3956, 0.8782], ["O", 0.0307, 0.0166, 0.4925], ["O", 0.2557, 0.4409, 0.4894], ["Hf", 0.7881, 0.4239, 0.8933], ["O", 0.7525, 0.2484, 0.4694], ["O", 0.6046, 0.8856, 0.7658], ["Hf", 0.7998, 0.618, 0.8093], ["O", 0.0884, 0.8427, 0.7005], ["O", 0.1597, 0.5644, 0.97], ["O", 0.0551, 0.8453, 0.973], ["O", 0.4478, 0.7661, 0.8851], ["O", 0.3365, 0.9788, 0.7059], ["O", 0.2268, 0.2741, 0.5651], ["O", 0.2734, 0.4445, 0.7891], ["Mg", 0.4393, 0.3203, 0.9176], ["Mg", 0.5535, 0.8599, 0.5454], ["Hf", 0.9553, 0.6943, 0.7211], ["O", 0.948, 0.652, 0.4701], ["N", 0.3194, 0.4717, 0.8839], ["Mg", 0.0651, 0.8582, 0.6296], ["O", 0.7881, 0.8062, 0.6947], ["Hf", 0.2935, 0.6466, 0.9114], ["O", 0.9395, 0.6726, 0.631], ["O", 0.6787, 0.573, 0.4698], ["O", 0.2951, 0.7829, 0.7899], ["O", 0.1079, 0.5587, 0.7035], ["Hf", 0.6259, 0.5263, 0.5483], ["Mg", 0.3814, 0.2909, 0.5246], ["O", 0.2487, 0.2434, 0.7027], ["Mg", 0.9341, 0.6473, 0.5513], ["Hf", 0.4681, 0.9973, 0.9056], ["O", 0.1013, 0.5448, 0.5631], ["Hf", 0.9277, 0.1545, 0.6385], ["O", 0.2746, 0.9618, 0.8647], ["O", 0.8396, 0.2234, 0.8818], ["O", 0.4811, 0.1666, 0.4689], ["O", 0.6301, 0.573, 0.6258], ["Mg", 0.624, 0.0588, 0.6237], ["O", 0.4505, 0.6432, 0.5601], ["O", 0.8214, 0.9382, 0.4682], ["Hf", 0.2525, 0.2454, 0.6295], ["O", 0.6239, 0.0764, 0.6942], ["Mg", 0.5885, 0.5486, 0.7325], ["O", 0.7976, 0.5605, 0.7416], ["Mg", 0.0274, 0.1525, 0.9022], ["O", 0.8497, 0.9535, 0.6168], ["N", 0.9562, 0.1397, 0.967], ["O", 0.6381, 0.908, 0.9459], ["O", 0.7586, 0.7157, 0.9737], ["O", 0.0256, 0.3405, 0.4711], ["Hf", 0.8729, 0.9742, 0.5446], ["O", 0.1352, 0.0615, 0.6327], ["O", 0.5694, 0.8442, 0.4694], ["O", 0.4328, 0.1428, 0.6327], ["O", 0.417, 0.1705, 0.8757], ["O", 0.1308, 0.2611, 0.8557], ["Mg", 0.1897, 0.9456, 0.5241], ["O", 0.1401, 0.6749, 0.8654], ["Hf", 0.7425, 0.7573, 0.6297], ["Mg", 0.6247, 0.7183, 0.9185], ["O", 0.4232, 0.6476, 0.7024], ["O", 0.8214, 0.4523, 0.5465], ["O", 0.5406, 0.3819, 0.9749], ["O", 0.3539, 0.9524, 0.971], ["O", 0.0378, 0.3356, 0.6316], ["Mg", 0.2927, 0.4485, 0.7186], ["O", 0.2585, 0.1188, 0.4961], ["O", 0.5109, 0.3659, 0.7055], ["O", 0.5624, 0.1514, 0.9476], ["O", 0.7576, 0.6308, 0.8789], ["N", 0.3068, 0.4633, 0.6361], ["Mg", 0.2692, 0.6038, 0.5302], ["O", 0.9234, 0.4677, 0.8368], ["O", 0.9267, 0.1659, 0.561], ["O", 0.2574, 0.7698, 0.6267], ["O", 0.4237, 0.1718, 0.783], ["Hf", 0.2729, 0.1371, 0.8265], ["Mg", 0.0428, 0.3433, 0.5471], ["Hf", 0.1053, 0.529, 0.634], ["O", 0.7986, 0.0959, 0.7882], ["Hf", 0.7913, 0.0522, 0.8505], ["O", 0.0349, 0.8436, 0.5581], ["Mg", 0.7365, 0.25, 0.5578], ["Hf", 0.416, 0.6394, 0.633], ["O", 0.4988, 0.4435, 0.4956], ["Mg", 0.1305, 0.0455, 0.7169], ["Hf", 0.4419, 0.1605, 0.7176]]}, "structure_after_r2scan": {"lattice_angstrom": [[8.708, 4.354, 0.0], [-4.354, 8.708, 0.0], [0.0, 0.0, 29.409]], "sites_fractional": [["Si", 0.9742, 0.9903, 0.4441], ["Si", 0.3242, 0.1174, 0.448], ["Si", 0.1758, 0.3947, 0.4461], ["Si", 0.5308, 0.5076, 0.4468], ["Si", 0.3947, 0.8169, 0.4588], ["Si", 0.692, 0.8951, 0.4379], ["Si", 0.614, 0.205, 0.4396], ["Si", 0.892, 0.2966, 0.4405], ["Si", 0.8145, 0.6063, 0.4395], ["Si", 0.0947, 0.6958, 0.4412], ["C", 0.2513, 0.2543, 0.4092], ["C", 0.3495, 0.9546, 0.413], ["C", 0.4488, 0.6519, 0.4139], ["C", 0.5572, 0.3568, 0.4068], ["C", 0.6502, 0.0506, 0.4047], ["C", 0.7534, 0.7496, 0.4037], ["C", 0.8516, 0.4502, 0.4054], ["C", 0.947, 0.1453, 0.4069], ["C", 0.0463, 0.8502, 0.4075], ["C", 0.1442, 0.5454, 0.4069], ["Si", 0.1023, 0.1983, 0.3709], ["Si", 0.2018, 0.9026, 0.3723], ["Si", 0.302, 0.5991, 0.3728], ["Si", 0.4007, 0.3043, 0.3708], ["Si", 0.4958, 0.9995, 0.3706], ["Si", 0.5957, 0.6986, 0.3709], ["Si", 0.7015, 0.4024, 0.3685], ["Si", 0.7999, 0.0988, 0.3683], ["Si", 0.9012, 0.8007, 0.3681], ["Si", 0.0008, 0.4989, 0.3685], ["C", 0.15, 0.05, 0.3331], ["C", 0.45, 0.15, 0.3331], ["C", 0.35, 0.45, 0.3331], ["C", 0.65, 0.55, 0.3331], ["C", 0.55, 0.85, 0.3331], ["C", 0.85, 0.95, 0.3331], ["C", 0.75, 0.25, 0.3331], ["C", 0.05, 0.35, 0.3331], ["C", 0.95, 0.65, 0.3331], ["C", 0.25, 0.75, 0.3331], ["Si", 0.0, 0.0, 0.2961], ["Si", 0.3, 0.1, 0.2961], ["Si", 0.2, 0.4, 0.2961], ["Si", 0.5, 0.5, 0.2961], ["Si", 0.4, 0.8, 0.2961], ["Si", 0.7, 0.9, 0.2961], ["Si", 0.6, 0.2, 0.2961], ["Si", 0.9, 0.3, 0.2961], ["Si", 0.8, 0.6, 0.2961], ["Si", 0.1, 0.7, 0.2961], ["C", 0.25, 0.25, 0.2591], ["C", 0.35, 0.95, 0.2591], ["C", 0.45, 0.65, 0.2591], ["C", 0.55, 0.35, 0.2591], ["C", 0.65, 0.05, 0.2591], ["C", 0.75, 0.75, 0.2591], ["C", 0.85, 0.45, 0.2591], ["C", 0.95, 0.15, 0.2591], ["C", 0.05, 0.85, 0.2591], ["C", 0.15, 0.55, 0.2591], ["Si", 0.1, 0.2, 0.2221], ["Si", 0.2, 0.9, 0.2221], ["Si", 0.3, 0.6, 0.2221], ["Si", 0.4, 0.3, 0.2221], ["Si", 0.5, 1.0, 0.2221], ["Si", 0.6, 0.7, 0.2221], ["Si", 0.7, 0.4, 0.2221], ["Si", 0.8, 0.1, 0.2221], ["Si", 0.9, 0.8, 0.2221], ["Si", 1.0, 0.5, 0.2221], ["C", 0.15, 0.05, 0.1851], ["C", 0.45, 0.15, 0.1851], ["C", 0.35, 0.45, 0.1851], ["C", 0.65, 0.55, 0.1851], ["C", 0.55, 0.85, 0.1851], ["C", 0.85, 0.95, 0.1851], ["C", 0.75, 0.25, 0.1851], ["C", 0.05, 0.35, 0.1851], ["C", 0.95, 0.65, 0.1851], ["C", 0.25, 0.75, 0.1851], ["Si", 0.0, 0.0, 0.1481], ["Si", 0.3, 0.1, 0.1481], ["Si", 0.2, 0.4, 0.1481], ["Si", 0.5, 0.5, 0.1481], ["Si", 0.4, 0.8, 0.1481], ["Si", 0.7, 0.9, 0.1481], ["Si", 0.6, 0.2, 0.1481], ["Si", 0.9, 0.3, 0.1481], ["Si", 0.8, 0.6, 0.1481], ["Si", 0.1, 0.7, 0.1481], ["C", 0.25, 0.25, 0.111], ["C", 0.35, 0.95, 0.111], ["C", 0.45, 0.65, 0.111], ["C", 0.55, 0.35, 0.111], ["C", 0.65, 0.05, 0.111], ["C", 0.75, 0.75, 0.111], ["C", 0.85, 0.45, 0.111], ["C", 0.95, 0.15, 0.111], ["C", 0.05, 0.85, 0.111], ["C", 0.15, 0.55, 0.111], ["Si", 0.1, 0.1998, 0.0728], ["Si", 0.2, 0.9025, 0.0741], ["Si", 0.2983, 0.6023, 0.0746], ["Si", 0.3986, 0.3024, 0.0742], ["Si", 0.502, 0.0025, 0.0736], ["Si", 0.602, 0.6998, 0.0749], ["Si", 0.7, 0.3964, 0.0737], ["Si", 0.797, 0.0969, 0.0715], ["Si", 0.8996, 0.7968, 0.0731], ["Si", 0.0024, 0.4954, 0.0738], ["C", 0.151, 0.0484, 0.0364], ["C", 0.4493, 0.1534, 0.0371], ["C", 0.3468, 0.4552, 0.0381], ["C", 0.6531, 0.5496, 0.039], ["C", 0.5532, 0.8501, 0.0376], ["C", 0.8464, 0.9429, 0.0336], ["C", 0.7462, 0.2464, 0.0336], ["C", 0.0498, 0.3493, 0.0351], ["C", 0.9535, 0.643, 0.0371], ["C", 0.2505, 0.7536, 0.0376], ["Si", 0.0007, 0.9977, 0.9989], ["Si", 0.298, 0.1112, 1.0], ["Si", 0.2044, 0.3953, 0.999], ["Si", 0.4957, 0.5197, 0.0045], ["Si", 0.4029, 0.804, 0.0024], ["Si", 0.7022, 0.8687, 0.997], ["Si", 0.5844, 0.223, 0.9977], ["Si", 0.9024, 0.2875, 0.9959], ["Si", 0.8086, 0.5756, 0.0011], ["Si", 0.1006, 0.7017, 0.0022], ["Mg", 0.4775, 0.4566, 0.8314], ["Hf", 0.1226, 0.8562, 0.8246], ["O", 0.759, 0.7514, 0.5575], ["O", 0.6217, 0.9519, 0.8587], ["N", 0.4504, 0.6598, 0.971], ["O", 0.9408, 0.0911, 0.7012], ["O", 0.986, 0.9745, 0.8656], ["O", 0.3733, 0.8737, 0.5128], ["Mg", 0.2956, 0.7902, 0.7235], ["O", 0.5598, 0.8605, 0.6222], ["N", 0.9607, 0.7593, 0.7883], ["Hf", 0.7715, 0.9877, 0.7339], ["O", 0.1575, 0.0275, 0.7862], ["Mg", 0.3693, 0.9513, 0.6429], ["N", 0.5895, 0.6099, 0.8018], ["N", 0.8497, 0.4373, 0.9658], ["Hf", 0.5051, 0.7942, 0.8123], ["O", 0.7527, 0.2342, 0.6281], ["O", 0.2271, 0.7286, 0.4729], ["O", 0.5677, 0.3496, 0.57], ["N", 0.2611, 0.2555, 0.9684], ["O", 0.6782, 0.0398, 0.5533], ["Hf", 0.1583, 0.4641, 0.84], ["Mg", 0.5922, 0.3561, 0.6411], ["O", 0.6093, 0.396, 0.88], ["O", 0.0359, 0.0086, 0.4932], ["O", 0.2493, 0.435, 0.4918], ["Hf", 0.7985, 0.4245, 0.8936], ["O", 0.7527, 0.2498, 0.4699], ["O", 0.6288, 0.8861, 0.7696], ["Hf", 0.8141, 0.6177, 0.8095], ["O", 0.0996, 0.8457, 0.7023], ["O", 0.161, 0.5629, 0.9711], ["O", 0.0544, 0.8448, 0.9746], ["O", 0.458, 0.7659, 0.8854], ["O", 0.3513, 0.98, 0.7074], ["O", 0.2411, 0.2711, 0.567], ["O", 0.2853, 0.4403, 0.7901], ["Mg", 0.4492, 0.32, 0.918], ["Mg", 0.5578, 0.8603, 0.5466], ["Hf", 0.968, 0.6946, 0.7209], ["O", 0.9515, 0.6522, 0.4707], ["N", 0.3295, 0.4725, 0.8852], ["Mg", 0.0783, 0.8594, 0.6312], ["O", 0.7991, 0.8077, 0.6954], ["Hf", 0.3024, 0.6479, 0.9115], ["O", 0.9513, 0.6734, 0.6334], ["O", 0.6817, 0.5705, 0.4707], ["O", 0.3085, 0.784, 0.7907], ["O", 0.1229, 0.5609, 0.7046], ["Hf", 0.6345, 0.5303, 0.5486], ["Mg", 0.3897, 0.2918, 0.5248], ["O", 0.262, 0.2444, 0.7044], ["Mg", 0.9446, 0.6474, 0.5528], ["Hf", 0.4755, 0.9974, 0.9055], ["O", 0.1131, 0.5459, 0.5644], ["Hf", 0.9412, 0.1573, 0.6386], ["O", 0.2834, 0.9649, 0.8661], ["O", 0.8495, 0.2233, 0.8827], ["O", 0.4807, 0.1681, 0.47], ["O", 0.6417, 0.5749, 0.6262], ["Mg", 0.6384, 0.0605, 0.6249], ["O", 0.4629, 0.6538, 0.561], ["O", 0.8226, 0.9405, 0.4689], ["Hf", 0.2666, 0.2473, 0.6315], ["O", 0.6375, 0.0774, 0.696], ["Mg", 0.6022, 0.5485, 0.7334], ["O", 0.8111, 0.561, 0.7424], ["Mg", 0.0366, 0.1528, 0.9032], ["O", 0.8571, 0.9567, 0.6182], ["N", 0.9568, 0.1397, 0.9684], ["O", 0.6396, 0.9099, 0.9478], ["O", 0.7602, 0.717, 0.9749], ["O", 0.0253, 0.3397, 0.471], ["Hf", 0.8787, 0.9723, 0.5457], ["O", 0.1499, 0.0618, 0.6338], ["O", 0.5704, 0.8434, 0.4705], ["O", 0.4481, 0.1468, 0.6347], ["O", 0.4278, 0.1719, 0.876], ["O", 0.1436, 0.2633, 0.8578], ["Mg", 0.195, 0.9577, 0.5283], ["O", 0.1503, 0.6753, 0.866], ["Hf", 0.7539, 0.7609, 0.6306], ["Mg", 0.6381, 0.7251, 0.917], ["O", 0.4386, 0.65, 0.7035], ["O", 0.8291, 0.4587, 0.5476], ["O", 0.542, 0.3812, 0.9766], ["O", 0.3554, 0.9531, 0.9722], ["O", 0.053, 0.3365, 0.6346], ["Mg", 0.3058, 0.4498, 0.7192], ["O", 0.2549, 0.1264, 0.4962], ["O", 0.5248, 0.3671, 0.7067], ["O", 0.5637, 0.1505, 0.9492], ["O", 0.7711, 0.631, 0.8798], ["N", 0.3194, 0.4657, 0.6375], ["Mg", 0.2825, 0.6011, 0.5305], ["O", 0.9364, 0.4679, 0.8378], ["O", 0.9388, 0.1664, 0.5615], ["O", 0.2698, 0.7716, 0.6298], ["O", 0.438, 0.1737, 0.7844], ["Hf", 0.2835, 0.1403, 0.8268], ["Mg", 0.0641, 0.342, 0.5446], ["Hf", 0.1173, 0.53, 0.635], ["O", 0.8149, 0.1024, 0.788], ["Hf", 0.804, 0.054, 0.8496], ["O", 0.044, 0.8473, 0.5615], ["Mg", 0.7499, 0.2545, 0.5592], ["Hf", 0.4289, 0.6424, 0.6345], ["O", 0.491, 0.4568, 0.4971], ["Mg", 0.1445, 0.0485, 0.7175], ["Hf", 0.4558, 0.1628, 0.719]]}, "definitions": "The barrier for holes is the channel's valence edge less the insulator's, and that for electrons is the insulator's conduction edge less the channel's. By our own rule, the glass's valence edge passes over one filled level for every 20 anions, which in oxides usually puts it 0.2 to 0.7 eV under the highest, and with nitrogen can put it further. Its conduction edge passes over up to as many empty levels that are spread over fewer than ten atoms.", "run_times": ["r²SCAN and HSE06 on the channel's crystal in our DFT code (8 atoms): 9 s on 16 vCPUs (AMD EPYC).", "melt, quench and vibrations of the glass with PET-MAD, 6 runs (112 atoms): 1,973 to 2,738 s each on 4 vCPUs (AMD EPYC).", "r²SCAN relaxation of the glass in our DFT code, 6 runs (112 atoms): 167 to 360 s each on 16 vCPUs (AMD EPYC, Intel Xeon).", "levels of the glass in our DFT code, once with HSE06 and twice with dielectric-dependent PBE0, 6 runs (112 atoms): 385 to 897 s each on 16 vCPUs (AMD EPYC, Intel Xeon).", "melt and quench of the insulator on the channel with PET-MAD, 10 runs (241 atoms): 989 to 1,797 s each on 16 vCPUs (AMD EPYC, Intel Xeon).", "r²SCAN relaxation of the stack in our DFT code, 10 runs (241 atoms): 132 to 267 s each on 16 vCPUs (AMD EPYC, Intel Xeon)."]}